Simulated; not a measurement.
{"material": "amorphous Si₇₀Y₃₀ oxynitride with 31% N", "nominal_atomic_percent": {"N": 19.08, "O": 42.48, "Si": 26.91, "Y": 11.53}, "how_its_cells_were_made": "The learned potential PET-MAD-S 1.6 cooled 6 melts of about 102 atoms (starting temperature 3800 to 4200 K) at 84 to 93 K/ps, with its pressure corrected to DFT's, to 45% of their starting temperature, and then to 300 K in a few ps. VASP, in r²SCAN+rVV10 without spin, then relaxed each glass's atoms and volume at 0 K. Springs kept the hot anions from pairing. So fast a quench leaves more disorder than a real glass has, and the composition may really crystallise or unmix.", "cell": "Number 3 of 6. One cell's values scatter about the glass's.", "atoms_in_the_cell": {"N": 20, "O": 44, "Si": 28, "Y": 12}, "structure": {"method": "A learned potential's quench, last relaxed in r²SCAN+rVV10 by our DFT code.", "cubic_cell_side_angstrom": 10.96, "positions_angstrom": {"N": [[9.3, 2.0, 9.65], [1.1, 7.93, 8.57], [1.98, 4.77, 2.48], [7.59, 10.74, 1.53], [6.58, 2.02, 0.24], [1.11, 2.43, 3.84], [4.62, 5.96, 2.76], [7.37, 10.22, 4.25], [5.74, 0.99, 2.8], [1.25, 1.91, 9.12], [0.41, 9.14, 6.15], [8.51, 1.82, 3.52], [4.73, 1.13, 7.27], [3.96, 2.44, 4.69], [10.67, 0.98, 6.83], [10.61, 8.74, 10.93], [4.51, 3.24, 1.92], [6.98, 2.74, 8.35], [0.98, 5.4, 10.21], [1.88, 4.92, 5.22]], "O": [[1.74, 7.15, 1.21], [7.42, 7.72, 4.74], [7.3, 0.82, 6.53], [9.02, 4.7, 8.26], [2.68, 0.13, 4.36], [2.93, 8.01, 6.48], [5.82, 6.86, 0.29], [2.32, 9.75, 10.48], [6.92, 0.41, 9.11], [4.63, 9.64, 8.69], [6.29, 3.38, 4.05], [5.5, 6.61, 6.17], [0.29, 3.46, 7.01], [3.13, 5.07, 0.49], [9.1, 7.04, 2.81], [4.33, 3.81, 7.22], [0.31, 0.35, 0.33], [5.03, 9.02, 4.4], [10.58, 4.76, 3.87], [4.76, 10.85, 0.54], [9.03, 9.85, 6.24], [8.03, 6.67, 6.87], [6.61, 9.12, 6.68], [0.53, 7.41, 3.55], [1.84, 5.35, 7.8], [9.93, 9.99, 2.9], [3.31, 6.52, 9.32], [1.49, 9.58, 1.93], [10.84, 2.71, 0.65], [2.33, 10.26, 7.6], [6.56, 8.1, 2.4], [8.36, 4.51, 2.88], [3.98, 2.37, 10.31], [8.17, 3.79, 5.58], [2.33, 1.98, 6.44], [4.26, 8.38, 1.41], [10.19, 9.86, 8.54], [2.87, 8.22, 3.54], [6.35, 6.02, 8.84], [9.52, 7.23, 8.89], [10.57, 6.01, 6.62], [10.59, 5.42, 1.39], [7.92, 5.27, 0.01], [5.41, 4.38, 10.52]], "Si": [[1.7, 6.44, 9.07], [10.58, 8.45, 9.27], [1.68, 8.8, 7.17], [1.61, 8.01, 2.58], [7.46, 0.54, 3.09], [6.53, 8.78, 3.87], [7.93, 3.37, 4.0], [10.91, 1.68, 10.31], [3.65, 4.76, 2.02], [9.35, 6.16, 7.68], [6.31, 1.26, 7.83], [0.93, 9.76, 0.36], [1.39, 5.55, 0.97], [5.26, 7.18, 1.82], [0.9, 4.95, 6.55], [0.92, 1.94, 7.45], [5.15, 2.96, 0.32], [7.56, 10.31, 5.93], [4.02, 2.44, 6.43], [1.16, 4.19, 3.85], [7.6, 1.84, 9.76], [5.11, 2.5, 3.37], [10.46, 10.29, 6.97], [9.65, 5.52, 2.75], [2.38, 1.68, 4.61], [6.14, 0.55, 1.08], [6.5, 5.62, 10.38], [6.81, 7.51, 6.23]], "Y": [[10.53, 1.25, 2.53], [8.86, 8.83, 1.43], [9.8, 4.42, 10.47], [3.17, 4.2, 9.41], [4.14, 8.28, 10.2], [3.49, 6.59, 4.85], [9.08, 2.61, 7.18], [6.46, 4.69, 7.2], [3.38, 0.39, 9.41], [3.77, 10.1, 2.69], [9.97, 8.46, 4.51], [4.25, 9.81, 6.57]]}}, "density": {"method": "The volume that VASP's r²SCAN+rVV10 gave after the learned potential's quench.", "known_error": "It was 4% from the measured density (root mean square) in 45 oxide glasses and dense films.", "g_per_cm3": 3.58}, "thermal_conductivity": {"method": "Calculated by the harmonic theory of Allen and Feldman, in r²SCAN+rVV10 without spin, by our plane-wave PAW DFT code. That relaxed the cell's atoms again at its volume, to 0.003 eV/Å, and found its force constants by perturbation theory, at 500 eV and Γ. They were interpolated to 4×4×4 wavevectors, with the long-ranged forces of the Born charges. A mode's diffusivity sums its couplings to the others by the heat flux, and we gave that sum's delta function a Gaussian's standard deviation of 1.4 meV, which is four spacings of the lower half of the modes. The modes have Bose–Einstein statistics, and the structure is frozen at every temperature. Anharmonicity, the long free paths of sound waves, any electrons' heat and a film's interfaces are left out.", "known_error": "It usually reads low, and it failed its check on films. For about 55 bulk oxide glasses at room temperature, it gave a median 0.8 of the measured value, and 0.65 to 1.1 for eight in ten. About a quarter of those were measured as diffusivities, which we multiplied by our own heat capacities. For 19 oxide and nitride films the median was 0.8 too, but that range was 0.5 to 1.6, and it predicted the changes between one laboratory's films no better than assuming none. In–Zn and In–Ga–Zn oxides read 0.45 to 0.75, and no oxide of Hf or Zr could be checked. Other temperatures are nearly unchecked, and the cold values can be much lower still, as Si₃N₄'s was at 100 K.", "at_300_k_w_per_m_k": 0.88, "along_x_y_and_z_at_300_k_w_per_m_k": [0.879, 0.908, 0.855], "by_temperature_w_per_m_k": {"100 K": 0.417, "150 K": 0.592, "200 K": 0.719, "250 K": 0.811, "300 K": 0.88, "400 K": 0.974, "500 K": 1.03, "600 K": 1.07}}, "dielectric_response": {"method": "Perturbation theory in r²SCAN+rVV10 by our DFT code, on a shifted 2×2×2 mesh, with the ions' part from the harmonic modes at Γ. One soft mode can dominate that part in a cell.", "known_error": "These weren't themselves checked against measurements. In 356 oxide cells both constants were a median 2% above those of a method in VASP, whose static constant erred by about 25% against measured oxides. That one was 1.6 to 1.8 times too high for five of nine films with much La or Zr, and only 0.4 to 0.6 of the four highest measured constants, those of Nb₂O₅, SrTa₂O₆, LaLuO₃ and a bismuth borate.", "electronic_dielectric_constant": 3.36, "static_dielectric_constant": 9.62, "mean_born_charges_e": {"N": -2.31, "O": -2.0, "Si": 3.21, "Y": 3.68}}, "run_times": ["r²SCAN+rVV10 relaxation, perturbation theory with a field and Allen–Feldman sums in our DFT code (104 atoms): 391 s on 16 vCPUs (AMD EPYC)."]}